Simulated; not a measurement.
{"formula": "C20H16Cu2N4O21V8", "space_group": "P-1", "property": "band gap", "method": {"name": "HSE06, without phonons or spin–orbit coupling", "program": "dft", "known_error": "In our tests on 44 magnetic insulators of 3d metals, HSE06 missed the measured gap, mostly an edge of absorption, by 0.7 eV on average, and was usually too wide."}, "notes": ["The least direct gap is taken within one spin.", "HSE06 can hold up moments and open a false gap in a compound that is really a metal, as many with one d electron or a mixed valence are.", "Coordinates of k are in the reciprocal axes of the conventional cell.", "The remaining notes are on the crystal's structure and ground state.", "r²SCAN binds monovalent Cu in oxides too weakly against divalent Cu and the metal, by about 0.1 eV for each Cu atom in our test against measurement. So it makes Cu₂O unstable against CuO and Cu, though the real one is stable.", "r²SCAN+rVV10 can choose the wrong magnetic order, or give one to a crystal that really has none."], "values": {"band_gap_eV": 1.91, "gap_type": "indirect", "valence_top_at": "Γ", "conduction_bottom_at": "zone-boundary point k = (0.5, 0.5, 0.5)", "least_direct_gap_eV": 2.02, "least_direct_gap_at": "zone-boundary point k = (0.5, 0.5, 0.5)", "sizes_of_the_largest_moments_within_atomic_spheres_μB": {"Cu": 0.73, "V": 0.64}}, "structure": {"cell": {"a": 7.981, "b": 9.488, "c": 11.527, "alpha": 86.08, "beta": 72.51, "gamma": 73.25}, "sites": [["N", "2i", 0.3505, 0.5481, 0.3216], ["N", "2i", 0.4398, 0.4146, 0.8926], ["H", "2i", -0.0084, 0.6977, 0.0613], ["H", "2i", 0.1039, 0.6247, 0.4534], ["H", "2i", 0.1207, 0.4679, 0.1636], ["H", "2i", 0.1542, 0.737, 0.8466], ["H", "2i", 0.178, 0.4292, 0.599], ["H", "2i", 0.2974, 0.743, 0.6622], ["H", "2i", 0.4106, 0.2903, 0.0472], ["H", "2i", 0.4871, 0.2411, 0.5396], ["Cu", "2i", 0.3161, 0.7076, 0.2043], ["V", "2i", 0.1118, 0.0839, 0.6224], ["V", "2i", 0.1284, 0.1751, 0.319], ["V", "2i", 0.1997, 0.0046, 0.0359], ["V", "2i", 0.4696, 0.0288, 0.7535], ["C", "2i", 0.1171, 0.6173, 0.013], ["C", "2i", 0.1884, 0.4912, 0.0709], ["C", "2i", 0.2082, 0.6401, 0.8936], ["C", "2i", 0.2338, 0.5404, 0.4308], ["C", "2i", 0.2775, 0.4304, 0.5115], ["C", "2i", 0.3498, 0.391, 0.0068], ["C", "2i", 0.3712, 0.5369, 0.8356], ["C", "2i", 0.4314, 0.6643, 0.6352], ["C", "2i", 0.4476, 0.3272, 0.4782], ["C", "2i", 0.4846, 0.5533, 0.7125], ["O", "1a", 0, 0, 0], ["O", "2i", 0.0324, 0.3468, 0.3175], ["O", "2i", 0.0585, 0.7914, 0.284], ["O", "2i", 0.0593, 0.9224, 0.6272], ["O", "2i", 0.1458, 0.1177, 0.1543], ["O", "2i", 0.1559, 0.147, 0.4783], ["O", "2i", 0.3066, 0.8377, 0.068], ["O", "2i", 0.3162, 0.0483, 0.6678], ["O", "2i", 0.3394, 0.0738, 0.9091], ["O", "2i", 0.3897, 0.1448, 0.2575], ["O", "2i", 0.4018, 0.861, 0.2944]], "relaxed_in": "r²SCAN+rVV10", "starting_structure": "a measured one from the Crystallography Open Database"}, "ground_state": {"method": "r²SCAN+rVV10", "program": "dft", "energy_above_hull_meV_per_atom": 176, "band_gap_eV": 0.27, "magnetic_order": "ferrimagnetic"}, "notes_on_the_results": {"notes": ["Both edges belong to the spin of the negative moments."]}, "run_times": {"this_property": ["HSE06 single point with band energies, 2 runs (71 atoms, 12 k-points, spin-polarised): 1.7 min (bands at 7 k-points) and 2.1 min (bands at 9 k-points) on 32 vCPUs (AMD EPYC)."]}}